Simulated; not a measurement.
{"formula": "K2HgSnSe4", "space_group": "I-42m", "property": "Pockels effect", "method": {"name": "r²SCAN perturbation theory for χ⁽²⁾, the Raman tensors and the Born charges, and r²SCAN+rVV10 finite displacements for the vibrations at Γ, in a clamped cell at 0 K and at low optical frequency", "program": "The DFT code, with our own scripts for combining those by Veithen, Gonze and Ghosez's formula", "known_error": "In our tests on ten bulk crystals with gaps over 1.5 eV in r²SCAN, a main entry was typically 16% from the measured one and 0.6 to 1.3 times it, but three or four times off against films of AlN and GaN, and other entries were rougher."}, "notes": ["r is in Voigt's notation, with x, y and z along a, b and c. Symmetry gives the entries that aren't listed, and all change sign in the inverted crystal.", "Each largest value is over all polarisations of the light and directions of the field. The field's sense, which isn't given, is the one that makes r positive, and its parts' signs follow that.", "A field E changes the refractive index n by −n³rE/2.", "A direction in square brackets is a lattice vector's.", "The tests that give the known error had no compound of Hg.", "The values leave out spin–orbit coupling.", "The remaining notes are on the crystal's structure and ground state.", "The gap in r²SCAN+rVV10 is typically 20 to 30% too narrow, by our tests."], "values": {"largest_r_pm_per_V": 2.13, "largest_n3r_pm_per_V": 30.2, "largest_n3r_over_the_permittivity_along_the_field_pm_per_V": 3.1, "of_the_largest_r": {"light_polarised": "along [111]", "field": "at θ = 46° from z and φ = 45° from x", "electrons_part_pm_per_V": 2.42, "ions_part_pm_per_V": -0.3, "clamped_permittivity_along_the_field": 11.1, "vibrations_that_give_most": [{"frequency_cm-1": 36, "part_pm_per_V": -1.14, "kinetic_energy": "61% on Hg, 20% on Se and 15% on Sn"}, {"frequency_cm-1": 144, "part_pm_per_V": 0.81, "kinetic_energy": "67% on Se, 16% on Hg and 13% on Sn"}, {"frequency_cm-1": 240, "part_pm_per_V": -0.71, "kinetic_energy": "54% on Se and 43% on Sn"}]}, "of_the_largest_n3r": {"light_polarised": "at θ = 44° from z and φ = 45° from x", "field": "at θ = 61° from z and φ = 45° from x", "refractive_index": 2.484, "r_pm_per_V": 1.97, "electrons_part_pm_per_V": 2.13, "ions_part_pm_per_V": -0.16, "vibrations_that_give_most": [{"frequency_cm-1": 36, "part_pm_per_V": -1.54, "kinetic_energy": "61% on Hg, 20% on Se and 15% on Sn"}, {"frequency_cm-1": 97, "part_pm_per_V": 0.81, "kinetic_energy": "46% on Se, 39% on K and 12% on Sn"}]}, "of_the_largest_n3r_over_the_permittivity": {"light_polarised": "at θ = 40° from z and φ = 45° from x", "field": "at θ = 75° from z and φ = 45° from x", "refractive_index": 2.514, "r_pm_per_V": 1.85, "electrons_part_pm_per_V": 1.95, "ions_part_pm_per_V": -0.1, "clamped_permittivity_along_the_field": 9.49, "vibrations_that_give_most": [{"frequency_cm-1": 36, "part_pm_per_V": -1.68, "kinetic_energy": "61% on Hg, 20% on Se and 15% on Sn"}, {"frequency_cm-1": 97, "part_pm_per_V": 0.89, "kinetic_energy": "46% on Se, 39% on K and 12% on Sn"}]}, "r_pm_per_V": {"r63": 2.03, "r41": 1.71}, "electrons_parts_pm_per_V": {"r63": 2.58, "r41": 1.75}, "ions_parts_pm_per_V": {"r63": -0.55, "r41": -0.04}, "refractive_indices_for_light_polarised": {"across c": 2.268, "along c": 2.748}}, "structure": {"cell": {"a": 8.007, "c": 6.994}, "sites": [["K", "4c", 0, 0.5, 0], ["Hg", "2a", 0, 0, 0], ["Sn", "2b", 0, 0, 0.5], ["Se", "8i", 0.1743, 0.1743, 0.2685]], "relaxed_in": "r²SCAN+rVV10", "starting_structure": "a measured one from the Crystallography Open Database"}, "ground_state": {"method": "r²SCAN+rVV10", "program": "dft", "energy_above_hull_meV_per_atom": 0, "magnetic_order": "none"}, "notes_on_the_results": {"notes": ["The electrons' response keeps r²SCAN's own gap, which is about 2.0 eV on its k-mesh, though a mesh can miss the band edges. The cell is clamped, as above its acoustic resonances, so the part that a piezoelectric strain adds is left out.", "An assumed error of 0.06 eV/Å² in the force constants could change the r in the largest n³r by about 0.21 pm/V.", "An assumed error of 0.06 eV/Å² in the force constants could change the r in the largest n³r over the permittivity by about 0.22 pm/V."]}, "run_times": {"this_property": ["r²SCAN DFPT Raman tensors and χ⁽²⁾ with their ground state (8 atoms, 4×4×4 k-mesh, further k-points of its own for the field's response): 1.8 min on 16 vCPUs (AMD EPYC).", "r²SCAN+rVV10 finite-difference Γ-point phonons with their ground state (8 atoms, 4×4×4 k-mesh): 25 s on 16 vCPUs (AMD EPYC).", "r²SCAN DFPT permittivity and Born charges with their ground state (8 atoms, 4×4×4 k-mesh, further k-points of its own for the field's response): 21 s on 4 vCPUs (Intel Xeon 6975P-C).", "Together these used 37 vCPU-minutes."]}}